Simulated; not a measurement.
{"formula": "Ba3SnP3", "space_group": "P2_1/c", "property": "point defect", "of": {"defect": "As on P's site", "site": ["P", "4e", 0.3407, 0.0314, 0.0806]}, "method": {"name": "HSE06 supercell at one k-point, with the atoms held where r²SCAN+rVV10 left them after a search in PBEsol, and corrected for its size", "program": "VASP 6.6.1, with our DFT code for the band gap and the permittivities, and pydefect 0.10.1 for the correction"}, "notes": ["Charges from +2 to −2 were calculated, in a supercell of 56 atoms whose images lie 9.5 Å apart. There, at one mean-value k-point, away from Γ, VASP relaxed 17 defect structures with PBEsol, and then, with r²SCAN+rVV10, the best at each charge that the defect held. A relaxation stops, often at its first step in the second functional, once it is predicted to gain under 4 meV more in the first or 8 meV in the second, and that gain is counted. One that runs out of steps may have up to 50 meV left. The size correction (after Kumagai and Oba) uses a static permittivity of 21 to 28 by axis. Of three sites it is on the one that is lowest at a charge of 0, by 0.06 and 0.10 eV in PBEsol. Its other charges were started only there, and on another site its levels may differ.", "VASP then ran HSE06 on three of the defect's structures and on the perfect cell, with the atoms held. Those are the states that were stable in r²SCAN or might become so, and the hybrid hasn't tested any other charge. The valence-band top is the perfect cell's highest level, moved by r²SCAN's step from its k-point to the true top, and the gap of 1.4 eV is HSE06's by our DFT code. These values leave out spin–orbit coupling, which hardly changes the ground state's gap.", "An electron that might trap itself beside it wasn't sought. Only the nearest neighbours are listed, so longer bonds may be left out."], "caution": "The crystal's structure or ground state is in some doubt; see the notes after the results.", "structure": {"cell": {"a": 8.819, "b": 12.697, "c": 8.625, "beta": 114.23}, "sites": [["Ba", "4e", 0.0001, 0.1648, 0.0088], ["Ba", "4e", 0.2321, 0.5696, 0.2016], ["Ba", "4e", 0.4396, 0.2053, 0.821], ["Sn", "4e", 0.3354, 0.5062, 0.8616], ["P", "4e", 0.1664, 0.1322, 0.433], ["P", "4e", 0.2574, 0.6972, 0.8749], ["P", "4e", 0.3407, 0.0314, 0.0806]], "relaxed_in": "r²SCAN+rVV10", "starting_structure": "a calculated one from the Materials Project"}, "values": {"host_band_gap_eV": 1.38, "stable_charges": [0], "transition_levels": []}, "ground_state": {"method": "r²SCAN+rVV10", "program": "our DFT code", "energy_above_hull_meV_per_atom": 0, "magnetic_order": "none"}, "notes_on_the_results": {"notes": ["The defect is neutral at every Fermi level, with no level found in the gap. No positive state was found to be stable in the gap. No negative state was found to be stable in the gap (though the crossing (0/−1) lies only 0.16 eV inside the conduction band).", "Counting from the valence-band top, the study from r²SCAN+rVV10's energies, in the same gap, has no level in the gap.", "At a charge of 0, it has 1 Sn at 2.57 Å, where P had 1 Sn at 2.49 Å.", "The remaining notes are on the crystal's structure and ground state.", "At its size, the gap in r²SCAN+rVV10 is typically 20 to 40% too narrow, by our tests, and can be under half the real one."], "on_the_method": {"known_error": "This sort of defect wasn't checked systematically, but donors' levels deeper than 0.1 eV were 0.3 eV from measured ones on average, and anion vacancies' 0.5 eV."}}, "run_times": {"this_property": ["Our DFT code, r²SCAN single point (28 atoms, 12 k-points): 24 s on 4 vCPUs (AMD EPYC).", "Our DFT code, r²SCAN single point (28 atoms, 48 k-points): 22 s on 16 vCPUs (AMD EPYC).", "Our DFT code, r²SCAN single point with band energies, 3 runs (28 atoms, 12 k-points): from 11 s (bands at 10 k-points) to 31 s (bands at 49 k-points) on 16 vCPUs (AMD EPYC), summing to 57 s.", "Our DFT code, HSE06 single point with band energies (28 atoms, 10 k-points, bands at 6 k-points): 6.3 min on 32 vCPUs (AMD EPYC).", "Our DFT code, r²SCAN single point with band energies (28 atoms, 24 k-points, bands at 4 k-points): 14 s on 16 vCPUs (AMD EPYC).", "Our DFT code, r²SCAN DFPT Γ-point phonons, permittivity and Born charges with their ground state (28 atoms, 32 k-points, further k-points of its own for the field's response): 6.4 min on 16 vCPUs (AMD EPYC).", "pydefect, finite-size charge corrections, 16 runs: 2 to 3 s each on 4 vCPUs (AMD EPYC), summing to 40 s.", "Its runs, timed or not, include those on the perfect crystal, and the semilocal search for the defect's structures."]}}